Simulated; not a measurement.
{"material": "amorphous SiO₂/largely crystalline HfO₂ with an oxide layer of 75% In and 25% V", "family": "dipole layers between amorphous silica and largely crystalline hafnia", "design": {"dopant": "In", "codopant": "V", "share": 25}, "added_cations_1e14_per_cm2": {"In": 5.44, "V": 1.81}, "method": "Learned potentials made this structure. NEP89 quenched the two films, and PET-MAD relaxed them, and then, with every mass set to 25 u, melted the middle of the stack at 5000 K, held it at 3200 K for 4.5 ps, cooled it to 1400 K in 9 ps and then to 100 K, and relaxed it. r²SCAN at 500 eV (PAW, Γ point, dipole correction) then relaxed it for up to 12 steps, towards 0.12 eV/Å. Atoms tagged 0 stayed where the potentials put them, and those tagged 2 moved as one body. The undoped stacks' and crystalline oxides' values were calculated beforehand in the DFT code, with the same PAW files. A threshold shift is the vacuum step of a blank, which is the same stack with a layer of HfO₂, less this stack's.", "check_against_measurements": "This method missed its check: for six elements, differences between mean shifts were 0.32 V off, where 0.25 was allowed and predicting no change gives 0.44. That supports a large change's direction, and not its size. The other quantities are unchecked. No measured shift was compared for In. No measured shift was compared for V.", "limits": "There is no silicon channel, gate metal or fixed charge, and the layer was put at the interface by hand. The potentials have no explicit long-range electrostatics. PET-MAD's energies favour large dipoles more than r²SCAN's do, so it probably exaggerates differences between layers. The slab's free faces can set its gap. The melt's height is fixed by an assumed volume for each oxide, which the added thickness mostly repeats.", "note": "This is one small glass. Its step scatters from glass to glass by 0.6 to 1.2 V, depending on the layer, so only the mean of many is a prediction. A state's shares are as the DFT code divides it among the atoms, and another division would give other shares.", "zero_of_the_shifts": "The blank only adds HfO₂ to HfO₂, which should shift nothing, yet its vacuum step lies 0.26 ± 0.05 V from that of the stack with no layer, for an unknown cause. So the zero of these shifts is unsure by about that much, and those from the blank were mostly more negative than the measured ones. This layer's mean shift is negative from the blank and positive from the stack with no layer, so the calculation doesn't show which way it moves a threshold.", "threshold_shift_of_all_cells_V": {"mean": -0.093, "standard_error": 0.066, "cells": 123, "mean_from_the_stack_with_no_layer": 0.174}, "r2SCAN": {"vacuum_step_hafnia_less_silica_eV": -1.917, "slab_gap_eV": 2.798, "highest_filled_state_shares": {"O": 0.96, "Si": 0.02, "Hf": 0.0, "V": 0.0, "In": 0.01}, "lowest_empty_state_shares": {"O": 0.26, "Si": 0.0, "Hf": 0.03, "V": 0.67, "In": 0.04}, "threshold_shift_V": 1.15, "largest_force_left_eV_per_angstrom": 0.062, "dopants": {"In": {"effective_coordination_number": 4.69, "oxygen_bond_angstrom": 2.135, "share_of_its_oxygens_on_Si": 0.52, "share_of_its_oxygens_on_Hf": 0.38}, "V": {"effective_coordination_number": 3.88, "oxygen_bond_angstrom": 1.716, "share_of_its_oxygens_on_Si": 0.12, "share_of_its_oxygens_on_Hf": 0.5}}, "Si_O_Si_bridges": 41, "oxygens_on_one_Si": 14, "O_O_bonds": 0}, "structure_from_the_learned_potentials": {"cell_angstrom": [10.5, 10.5, 29.0], "elements": "O Si Si O O Si Si O O Si O O O O O O Si Si O O O O O Si O O O O O Si O O Si Si Si O O O O O Si O Si O O Si O Si O O O O O O Si Si Si O Si O Si O O O O O Si Si Si O O O O O Hf O O O O O Hf O Hf O Hf O O O O Hf O O O O O Hf O Hf Hf O Hf O O Hf Hf O O O O Hf O O Hf O O Hf Hf O Hf Hf O Hf Hf O O O Hf O O O O Hf O Hf O O Hf Hf O O O O O O V O In In O O O O O O In O In O O In O O V O O In", "tags": "1000100101101101111100110000111110100111001011001001100111001011001001112222122121212212112222211222212112121122122112121111112121122112221111111111111111111111111111", "positions_angstrom": [[1.043, 3.423, 10.558], [0.858, 0.258, 6.426], [0.683, 7.931, 6.078], [0.767, 7.976, 7.708], [6.116, 0.643, 11.652], [5.648, 7.048, 6.332], [1.409, 3.101, 6.491], [6.103, 3.798, 11.924], [6.904, 7.275, 5.28], [4.564, 3.356, 15.563], [10.143, 9.594, 9.711], [8.52, 2.298, 7.953], [3.748, 3.244, 14.168], [8.04, 1.57, 13.322], [2.857, 6.079, 7.797], [4.285, 9.774, 10.442], [7.231, 4.502, 16.111], [6.613, 5.25, 12.439], [9.291, 7.655, 11.094], [1.437, 5.963, 10.189], [10.346, 3.455, 6.232], [1.143, 9.414, 5.544], [3.453, 7.84, 12.169], [9.722, 9.23, 11.258], [4.306, 6.373, 5.676], [8.108, 4.556, 6.732], [7.948, 8.412, 7.364], [8.141, 2.042, 5.48], [0.283, 9.585, 12.418], [7.372, 2.426, 9.174], [7.113, 6.178, 11.195], [3.362, 4.33, 9.535], [3.43, 8.395, 10.623], [8.178, 8.204, 5.744], [5.642, 0.12, 10.176], [1.36, 10.481, 7.948], [1.685, 6.778, 5.55], [3.2, 1.998, 10.373], [6.515, 9.482, 9.382], [2.026, 8.751, 9.902], [8.206, 0.493, 6.034], [6.148, 6.028, 7.48], [7.704, 1.045, 11.809], [6.993, 0.261, 7.128], [1.05, 6.758, 17.804], [3.773, 6.384, 12.893], [1.627, 2.932, 8.078], [8.802, 3.104, 6.557], [8.411, 10.127, 11.56], [5.395, 8.51, 7.062], [6.852, 3.969, 8.983], [8.113, 2.094, 10.609], [3.931, 7.018, 9.872], [9.749, 0.4, 6.548], [2.838, 5.842, 6.203], [2.275, 3.055, 9.563], [8.542, 6.357, 10.477], [7.881, 4.974, 13.394], [6.639, 9.308, 7.797], [1.596, 1.596, 5.858], [0.536, 4.884, 11.065], [2.412, 4.269, 5.918], [2.907, 6.301, 14.257], [5.99, 1.488, 9.267], [9.667, 7.594, 5.554], [8.064, 9.692, 5.039], [2.874, 5.892, 9.386], [0.899, 9.18, 8.799], [7.376, 5.182, 8.049], [8.284, 6.24, 8.875], [9.486, 5.054, 10.682], [2.431, 9.956, 14.754], [4.54, 6.592, 22.15], [4.21, 8.341, 23.961], [3.061, 10.092, 23.535], [7.019, 4.842, 23.914], [5.743, 9.916, 18.313], [9.463, 8.344, 23.958], [7.061, 10.095, 21.955], [6.161, 3.612, 15.279], [0.398, 1.342, 22.428], [4.34, 2.089, 16.506], [5.654, 4.841, 22.436], [8.309, 8.168, 20.01], [3.064, 3.091, 23.532], [1.766, 4.847, 23.911], [5.374, 6.12, 13.099], [7.067, 6.586, 21.953], [8.786, 4.08, 15.796], [7.065, 9.89, 19.876], [4.537, 3.092, 22.142], [4.536, 10.094, 22.15], [9.789, 6.595, 22.145], [1.765, 1.342, 23.901], [9.462, 4.847, 23.961], [1.693, 10.27, 19.726], [6.082, 6.757, 18.413], [8.317, 6.592, 23.538], [5.652, 1.344, 22.44], [9.46, 1.338, 23.956], [8.316, 3.093, 23.543], [6.092, 1.225, 20.229], [1.812, 3.096, 21.948], [10.171, 3.229, 19.813], [5.033, 4.992, 18.338], [7.068, 3.092, 21.957], [10.381, 3.231, 17.838], [9.788, 3.096, 22.153], [0.452, 1.391, 20.314], [9.333, 1.126, 17.461], [9.782, 10.092, 22.14], [7.021, 8.341, 23.907], [10.175, 5.169, 16.962], [1.812, 10.089, 21.948], [1.816, 6.591, 21.948], [6.939, 3.102, 19.822], [7.592, 6.292, 19.801], [4.206, 1.346, 23.961], [4.618, 8.229, 18.577], [3.064, 6.591, 23.536], [4.154, 4.703, 16.5], [4.644, 1.189, 18.267], [1.773, 6.697, 19.759], [3.162, 1.004, 19.493], [0.741, 4.953, 20.219], [9.127, 6.317, 18.383], [0.403, 4.846, 22.434], [5.042, 3.086, 18.904], [1.769, 8.344, 23.905], [0.409, 4.872, 12.696], [0.49, 8.279, 20.207], [8.316, 10.091, 23.537], [7.018, 1.346, 23.916], [9.693, 8.406, 18.501], [5.709, 8.408, 20.351], [4.209, 4.838, 23.956], [0.402, 8.345, 22.43], [5.65, 8.343, 22.436], [8.629, 10.169, 18.671], [8.536, 2.103, 19.235], [5.961, 4.95, 20.286], [0.498, 10.049, 18.115], [8.517, 4.479, 20.175], [7.019, 6.108, 15.815], [3.768, 9.607, 15.75], [7.525, 1.292, 16.738], [2.661, 6.325, 16.303], [9.235, 3.494, 13.641], [2.924, 8.545, 19.588], [8.255, 8.385, 16.959], [3.175, 5.042, 12.127], [1.288, 4.814, 15.868], [3.432, 10.247, 17.281], [9.688, 0.367, 15.586], [0.586, 0.309, 14.045], [9.671, 6.673, 15.532], [1.912, 4.183, 13.93], [7.824, 8.66, 14.391], [6.983, 4.311, 17.735], [7.487, 0.156, 15.027], [0.523, 2.438, 13.89], [3.981, 7.917, 16.519], [8.166, 7.459, 15.563], [5.262, 10.108, 15.175], [3.505, 6.184, 18.822], [4.244, 3.327, 11.551]]}, "structure_after_r2SCAN": {"cell_angstrom": [10.5, 10.5, 29.0], "elements": "O Si Si O O Si Si O O Si O O O O O O Si Si O O O O O Si O O O O O Si O O Si Si Si O O O O O Si O Si O O Si O Si O O O O O O Si Si Si O Si O Si O O O O O Si Si Si O O O O O Hf O O O O O Hf O Hf O Hf O O O O Hf O O O O O Hf O Hf Hf O Hf O O Hf Hf O O O O Hf O O Hf O O Hf Hf O Hf Hf O Hf Hf O O O Hf O O O O Hf O Hf O O Hf Hf O O O O O O V O In In O O O O O O In O In O O In O O V O O In", "tags": "1000100101101101111100110000111110100111001011001001100111001011001001112222122121212212112222211222212112121122122112121111112121122112221111111111111111111111111111", "positions_angstrom": [[1.047, 3.454, 10.54], [0.858, 0.258, 6.426], [0.683, 7.931, 6.078], [0.767, 7.976, 7.708], [6.136, 0.652, 11.62], [5.648, 7.048, 6.332], [1.409, 3.101, 6.491], [6.101, 3.806, 11.799], [6.904, 7.275, 5.28], [4.673, 3.363, 15.301], [10.12, 9.587, 9.675], [8.52, 2.298, 7.953], [3.816, 3.24, 13.914], [8.098, 1.627, 13.218], [2.857, 6.079, 7.797], [4.278, 9.811, 10.385], [7.323, 4.544, 15.81], [6.612, 5.248, 12.316], [9.293, 7.644, 11.069], [1.431, 5.992, 10.133], [10.346, 3.455, 6.232], [1.143, 9.414, 5.544], [3.507, 7.895, 12.125], [9.723, 9.216, 11.217], [4.306, 6.373, 5.676], [8.108, 4.556, 6.732], [7.948, 8.412, 7.364], [8.141, 2.042, 5.48], [0.323, 9.565, 12.339], [7.366, 2.432, 9.147], [7.088, 6.204, 11.087], [3.37, 4.327, 9.514], [3.444, 8.424, 10.576], [8.178, 8.204, 5.744], [5.646, 0.139, 10.145], [1.36, 10.481, 7.948], [1.685, 6.778, 5.55], [3.178, 2.001, 10.396], [6.527, 9.49, 9.382], [2.021, 8.765, 9.902], [8.206, 0.493, 6.034], [6.148, 6.028, 7.48], [7.728, 1.049, 11.74], [6.993, 0.261, 7.128], [1.08, 6.947, 17.55], [3.806, 6.414, 12.787], [1.627, 2.932, 8.078], [8.802, 3.104, 6.557], [8.424, 10.124, 11.539], [5.395, 8.51, 7.062], [6.852, 3.969, 8.983], [8.137, 2.091, 10.556], [3.936, 7.034, 9.846], [9.749, 0.4, 6.548], [2.838, 5.842, 6.203], [2.285, 3.062, 9.555], [8.545, 6.364, 10.424], [7.906, 4.98, 13.24], [6.639, 9.308, 7.797], [1.596, 1.596, 5.858], [0.537, 4.922, 11.004], [2.412, 4.269, 5.918], [2.908, 6.332, 14.131], [5.981, 1.502, 9.243], [9.667, 7.594, 5.554], [8.064, 9.692, 5.039], [2.89, 5.888, 9.375], [0.899, 9.18, 8.799], [7.376, 5.182, 8.049], [8.324, 6.242, 8.823], [9.475, 5.05, 10.649], [2.576, 10.039, 14.539], [4.657, 6.676, 21.84], [4.327, 8.425, 23.651], [3.178, 10.176, 23.225], [7.136, 4.926, 23.604], [5.936, 9.992, 18.005], [9.58, 8.429, 23.648], [7.178, 10.179, 21.645], [6.264, 3.614, 15.007], [0.515, 1.426, 22.118], [4.43, 2.078, 16.214], [5.771, 4.925, 22.126], [8.429, 8.239, 19.689], [3.181, 3.176, 23.222], [1.884, 4.931, 23.601], [5.393, 6.117, 13.017], [7.184, 6.67, 21.643], [8.885, 4.11, 15.551], [7.225, 9.977, 19.572], [4.654, 3.176, 21.832], [4.653, 10.179, 21.84], [9.906, 6.68, 21.835], [1.882, 1.426, 23.591], [9.579, 4.931, 23.651], [1.823, 10.344, 19.426], [6.157, 6.841, 18.111], [8.434, 6.676, 23.228], [5.769, 1.428, 22.13], [9.577, 1.422, 23.646], [8.433, 3.177, 23.233], [6.189, 1.3, 19.912], [1.929, 3.18, 21.638], [10.273, 3.306, 19.547], [5.13, 5.068, 18.032], [7.185, 3.177, 21.647], [10.436, 3.262, 17.576], [9.905, 3.18, 21.843], [0.584, 1.464, 20.004], [9.475, 1.223, 17.218], [9.899, 10.176, 21.83], [7.138, 8.426, 23.597], [10.221, 5.229, 16.706], [1.929, 10.173, 21.638], [1.933, 6.676, 21.638], [7.047, 3.184, 19.511], [7.679, 6.387, 19.496], [4.324, 1.431, 23.65], [4.743, 8.363, 18.264], [3.181, 6.675, 23.226], [4.272, 4.712, 16.203], [4.791, 1.253, 18.004], [1.879, 6.796, 19.469], [3.292, 1.081, 19.203], [0.844, 5.04, 19.9], [9.208, 6.378, 18.094], [0.52, 4.93, 22.124], [5.158, 3.159, 18.582], [1.886, 8.428, 23.595], [0.421, 4.945, 12.636], [0.606, 8.37, 19.921], [8.432, 10.175, 23.227], [7.135, 1.43, 23.606], [9.84, 8.465, 18.184], [5.84, 8.499, 20.039], [4.326, 4.922, 23.645], [0.519, 8.43, 22.12], [5.767, 8.427, 22.126], [8.804, 10.241, 18.396], [8.648, 2.145, 19.033], [6.042, 5.036, 19.978], [0.669, 10.107, 17.811], [8.608, 4.565, 19.872], [7.118, 6.156, 15.547], [3.931, 9.646, 15.486], [7.657, 1.385, 16.52], [2.75, 6.403, 16.163], [9.306, 3.522, 13.416], [3.059, 8.594, 19.324], [8.379, 8.446, 16.667], [3.192, 5.092, 12.017], [1.417, 4.836, 15.792], [3.629, 10.202, 17.078], [9.796, 0.385, 15.374], [0.711, 0.366, 13.861], [9.774, 6.689, 15.244], [1.956, 4.253, 13.825], [7.942, 8.689, 14.117], [7.077, 4.382, 17.444], [7.616, 0.178, 14.847], [0.618, 2.48, 13.727], [4.151, 7.957, 16.193], [8.272, 7.494, 15.282], [5.424, 10.16, 14.92], [3.533, 6.234, 18.41], [4.221, 3.282, 11.624]]}, "run_times": ["melt and quench of 2 cells with the learned potential PET-MAD, 64 runs (166 atoms): 2,128 to 5,548 s each on 4 vCPUs (AMD EPYC, Intel Xeon).", "r²SCAN relaxation, 127 runs (166 atoms): 118 to 1,987 s each on 16 vCPUs (AMD EPYC, Intel Xeon).", "HSE06 single point, 4 runs (166 atoms): 522 to 996 s each on 16 vCPUs (AMD EPYC, Intel Xeon)."]}